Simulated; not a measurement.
{"formula": "CoMo2Sb2O10", "space_group": "C2/c", "property": "band gap and magnetic moments under pressure", "method": {"name": "r²SCAN+U (U = 2.3 eV on Co and 2.7 eV on Mo), from cells of slightly less and more volume with the shape and atoms relaxed, at 0 K", "program": "dft", "known_error": "In our tests of r²SCAN on nine mostly stiff crystals without moments, the gap's dE/d ln V was on average 1.0 eV from the measured one and its dE/dP 7 meV per GPa, though a soft crystal's error per GPa can be many times that, and those tests say nothing of a magnet's slopes."}, "notes": ["The slopes leave out spin–orbit coupling, which can change them.", "The remaining notes are on the crystal's structure and ground state.", "In our tests on oxides, the gap in r²SCAN with a U missed measured ones by 0.5 eV on average, and was about as often too wide as too narrow.", "r²SCAN+U can choose the wrong magnetic order, or give one to a crystal that really has none."], "caution": "Some of these results are doubtful; see the notes after them.", "structure": {"cell": {"a": 27.614, "b": 5.825, "c": 5.019, "beta": 94.74}, "sites": [["Co", "4e", 0, 0.1608, 0.25], ["Mo", "8f", 0.0825, 0.3097, 0.7723], ["Sb", "8f", 0.1915, 0.2943, 0.2047], ["O", "8f", 0.0399, 0.1285, 0.9224], ["O", "8f", 0.048, 0.3873, 0.4515], ["O", "8f", 0.1232, 0.4076, 0.0991], ["O", "8f", 0.1257, 0.1251, 0.6782], ["O", "8f", 0.2129, 0.4053, 0.8636]], "relaxed_in": "r²SCAN+U (U = 2.3 eV on Co and 2.7 eV on Mo)", "starting_structure": "a calculated one from the Open Quantum Materials Database"}, "values": {"gap_slope_with_pressure_meV_per_GPa": null, "gap_slope_with_log_volume_eV": 0.52, "least_direct_gap_slope_with_log_volume_eV": null, "log_moment_slope_with_log_volume": -0.01, "hydrostatic_bulk_modulus_GPa": null}, "ground_state": {"method": "r²SCAN+U", "program": "dft", "energy_above_hull_meV_per_atom": 80, "band_gap_eV": 2.34, "band_gap_with_spin_orbit_eV": 2.33, "magnetic_order": "ferromagnetic", "kind_of_order_is_decided_in_this_method": false}, "notes_on_the_results": {"notes": ["With 2% less and more volume (steps of 0.02 in ln V), and the shape and atoms relaxed, in the same magnetic order, the pressure changes by +0.98 and −0.81 GPa, which is a bulk modulus of 45.0 GPa. Each 1% of volume changes a by 0.44%, b by 0.35% and c by 0.22%, and the angles too. Since layers, chains and molecules are too easily squeezed without dispersion forces, that modulus can't be trusted, and nor can a slope per GPa, so neither counts as a result.", "The r²SCAN+U gap changes by −12 meV when squeezed and by +8 meV when stretched, so dE/d ln V is 0.52 eV and dE/dP is −11.5 meV per GPa.", "The least direct gap changes by −27 meV when squeezed and by +3 meV when stretched. Those make no single slope. The squeezed side alone gives a dE/d ln V of 1.36 eV and the stretched side 0.17, and neither counts as a result.", "The integral of the spin density's size, which is 0.20 μB per atom, changes by +0.03% when squeezed and by −0.03% when stretched, so d ln m/d ln V is −0.01. The net moment doesn't change.", "A slope of under 1 eV in the volume is within the method's error, so even its sign is unsure.", "The remaining notes are on the crystal's structure and ground state.", "The magnetic order is undecided, since the lowest states are too close to rank with confidence.", "The gap depends on the order: in r²SCAN+U and on the same k-points, another state, with opposed spins and no net moment, has a gap that is 0.24 eV wider."]}, "run_times": {"this_property": ["r²SCAN+U relaxation in a fixed cell, 9 runs (30 atoms, 96 k-points, spin-polarised): from 46 s (1 step) to 6.4 min (7 steps) on 16 vCPUs (Intel Xeon), summing to 25 min.", "r²SCAN+U single point with band energies, 3 runs (30 atoms, 96 k-points, bands at 44 k-points, spin-polarised): 54 to 72 s each on 16 vCPUs (Intel Xeon), summing to 3.2 min.", "Together these used 7.5 vCPU-hours."]}}